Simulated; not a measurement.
{"formula": "CsNa2CuBr4", "space_group": "Cmcm", "property": "effective masses", "method": {"name": "r²SCAN+rVV10 without spin–orbit coupling or phonons, as the bare bands' conductivity masses, averaged over each edge's carriers at 300 K", "program": "The DFT code and BoltzTraP2 26.3.1", "known_error": "We have no test on bands as narrow as its holes', whose masses depend strongly on the functional, and whose real carriers often hop as small polarons, while in our tests the electrons' masses of 12 semiconductors were 8% off HSE06's."}, "notes": ["A carrier's mass is the harmonic mean over directions.", "The distance to the next band is the least at one k-point, among the states within 0.1 eV of the edge.", "Values are capped at 50 mₑ. A heavier mass is only rough, and the interpolation's noise can make it far too light.", "Coordinates of k are in the reciprocal axes of the conventional cell.", "The remaining notes are on the crystal's structure and ground state.", "r²SCAN binds monovalent Cu in halides too weakly against divalent Cu and the metal, by 0.3 to 0.5 eV for each Cu atom in our tests against measurement. So it makes the real CuCl, CuBr and CuI unstable, and halides with less Cu too stable.", "r²SCAN+rVV10 puts Cu's and Ag's filled d levels too high, so such a compound's gap is typically 1 to 2 eV too narrow, and can close."], "caution": "Some of these results are doubtful; see the notes after them.", "structure": {"cell": {"a": 4.242, "b": 14.854, "c": 14.719}, "sites": [["Cs", "4c", 0, 0.1076, 0.25], ["Na", "8f", 0, 0.372, 0.0515], ["Cu", "4c", 0, 0.8301, 0.25], ["Br", "4a", 0, 0, 0], ["Br", "4c", 0, 0.4176, 0.25], ["Br", "8f", 0, 0.2568, 0.6106]], "relaxed_in": "r²SCAN+rVV10", "starting_structure": "a calculated one from the Alexandria database"}, "values": {"electron_mass_mₑ": 0.35, "electron_masses_by_direction_mₑ": {"along a": 0.3, "along c": 0.37, "along b": 0.38}, "electron_density_of_states_mass_mₑ": 0.34, "effective_density_of_conduction_states_at_300_K_per_cm3": 5.1e+18, "conduction_bottom_at": "Γ", "distance_to_the_next_conduction_band_eV": 0.67, "hole_mass_mₑ": 4.7, "hole_masses_by_direction_mₑ": {"along a": 1.7, "along c": 18, "along b": "over 50"}, "hole_density_of_states_mass_mₑ": 11, "effective_density_of_valence_states_at_300_K_per_cm3": 8.8e+20, "valence_top_at": "Γ", "distance_to_the_next_valence_band_eV": 0.0}, "ground_state": {"method": "r²SCAN+rVV10", "program": "dft", "energy_above_hull_meV_per_atom": 24, "magnetic_order": "none"}, "notes_on_the_results": {"notes": ["Holes, whose edge lies at Γ: 1.74 mₑ along a, 18.0 along c and 220 along b, with a harmonic mean of 4.73. Their density-of-states mass, with all bands and valleys, is 10.7 mₑ. At the edge's own wavevector, the next band lies 0.04 eV lower. Among the states within 0.1 eV of the edge, that vertical distance falls to zero.", "With spin–orbit coupling the valence top is at a point near k = (0, 0.58, 0), so the holes' masses may differ from these."]}, "run_times": {"this_property": ["r²SCAN+rVV10 single point with band energies, 6 runs (16 atoms, 24 k-points): from 11 s (bands at 21 k-points) to 27 s (bands at 243 k-points) on 16 vCPUs, summing to 1.9 min.", "BoltzTraP2, band interpolation and Boltzmann transport (16 atoms, 8 bands, 404 irreducible k-points): 23 s on 4 vCPUs (AMD EPYC).", "Together these used 32 vCPU-minutes."]}}